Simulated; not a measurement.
{"formula": "Mg2B2O5", "space_group": "P-1", "property": "point defect", "of": {"defect": "Si on B's site", "site": ["B", "2i", 0.1995, 0.6817, 0.3569]}, "method": {"name": "r²SCAN supercell at one k-point, searched from several starting structures in PBEsol, corrected for its size, and set against HSE06's band edges", "program": "VASP 6.6.1, with our DFT code for the band edges and the permittivity, and pydefect 0.10.1 for the correction", "known_error": "Twenty donors' levels were 0.15 eV from measured ones on average, but the seven deeper than 0.1 eV were 0.4 off and the worst 1.4; formation energies were 0.5 eV off for Schottky and Frenkel pairs, nearly all in halides, and a like calculation of neutral oxygen vacancies was 0.8 eV off."}, "notes": ["Charges from +1 to −1 were calculated, in a supercell of 108 atoms whose images lie 10.3 Å apart. There, at one mean-value k-point, away from Γ, VASP relaxed eleven defect structures with PBEsol, and then, with r²SCAN, the best at each charge that the defect held. A relaxation stops, often at its first step in the second functional, once it is predicted to gain under 4 meV more in the first or 8 meV in the second, and that gain is counted. One that runs out of steps may have up to 50 meV left. The size correction (after Kumagai and Oba) uses a static permittivity of 6.2 to 7.3 by axis. Of two sites it is on the one that is lowest at a charge of +1, by 0.02 eV in PBEsol. Its other charges were started only there, and on another site its levels may differ.", "The remaining notes are on the crystal's structure and ground state.", "The gap in r²SCAN is typically 20 to 30% too narrow, by our tests."], "caution": "Some of these results are doubtful; see the notes after them.", "values": {"host_band_gap_eV": 7.17, "stable_charges": [1, -1], "transition_levels": [{"charges": "+1/-1", "above_valence_band_eV": 4.48, "below_conduction_band_eV": 2.7}], "formation_energy_with_fermi_level_at_valence_band_top_eV": {"+1": -2.34, "0": 2.6, "-1": 6.61}, "formation_energy_with_fermi_level_in_mid_gap_eV": 1.25, "growth_for_these_energies": {"favours_the_defect": "most", "chemical_potentials_from_elements_at_0_K_eV": {"Si": -0.53, "B": -0.16}, "in_equilibrium_with": ["solid B₆O from the Materials Project", "solid Mg₂SiO₄ from the Materials Project", "solid MgSiO₃ from the Materials Project"]}, "capture_of_a_carrier": {"charge_before": -1, "captures": "hole", "zero_phonon_line_eV": 4.01, "relaxation_energy_eV": 2.12, "mean_phonon_energy_meV": 80, "huang_rhys_factor": 26.4, "classical_barrier_to_nonradiative_capture_eV": 0.42, "emission_peak_if_radiative_eV": 1.89, "emission_width_at_300_K_eV": 1.02}}, "structure": {"cell": {"a": 3.111, "b": 6.162, "c": 9.202, "alpha": 104.43, "beta": 90.26, "gamma": 92.08}, "sites": [["Mg", "2i", 0.2313, 0.2098, 0.3543], ["Mg", "2i", 0.2657, 0.6271, 0.8973], ["B", "2i", 0.1644, 0.1205, 0.8308], ["B", "2i", 0.1995, 0.6817, 0.3569], ["O", "2i", 0.0632, 0.8618, 0.3001], ["O", "2i", 0.2357, 0.3042, 0.9466], ["O", "2i", 0.2416, 0.4775, 0.2583], ["O", "2i", 0.2708, 0.7249, 0.5053], ["O", "2i", 0.2771, 0.9069, 0.8197]], "relaxed_in": "r²SCAN", "starting_structure": "a measured one from the Crystallography Open Database"}, "ground_state": {"method": "r²SCAN", "program": "our DFT code", "energy_above_hull_meV_per_atom": 0, "magnetic_order": "none"}, "notes_on_the_results": {"notes": ["Aligned by the mean electrostatic potential, HSE06's valence-band top lies 0.91 eV below r²SCAN's, and its conduction-band bottom 0.25 eV above r²SCAN's, whose gap is 6.02 eV with the supercell's settings. Unless it is said below, a deep level stays put while those edges move, so its depth changes by that edge's shift.", "The level (+1/−1) takes more than one electron at once (negative U), and there the charge 0 lies 0.46 eV higher.", "At a charge of +1, it has 4 O at 1.55 to 1.70 Å, where B had 3 O at 1.34 to 1.42 Å, and lies 0.4 Å off the site, and one O atom has moved 1.1 Å towards the defect's site. At a charge of −1, it has 3 O at 1.60 to 1.69 Å, where B had 3 O at 1.34 to 1.42 Å, and lies 0.6 Å off the site.", "At a charge of −1 the defect can capture a hole from the valence-band top, which frees 4.01 eV. The atoms then move, by 2.9 amu^½ Å in mass-weighted distance, and give 2.12 eV to phonons, so the emission peaks at 1.89 eV. Of that relaxation, 0.39 eV is the correction for the cell's size, mostly for the ions' polarisation beyond it. The motion and its forces are only those within the cell. By the forces that set off that motion, the phonons' mean energy is 80 meV, and so the Huang–Rhys factor is 26. That makes the band 0.97 eV wide at half its height in the cold, and 1.02 eV at 300 K. The two states' parabolas cross 0.42 eV up, which is the classical barrier to capture without light. Any error in HSE06's gap passes into these energies. This capture is at the level (0/−1), 4.01 eV above the valence-band top and 3.16 eV below the conduction-band bottom. That isn't among the levels above, since the state at a charge of 0 misses being stable by 0.46 eV where it comes nearest. In that state, with one unpaired electron and 40% of the atoms' spin on one Si, it has 3 O at 1.58 to 1.64 Å, where B had 3 O at 1.34 to 1.42 Å, and lies 0.4 Å off the site. Stiff modes rule the phonons' mean energy, so the Huang–Rhys factor is a lower bound. The hole is taken from its band's edge, though by this method it first traps itself in this crystal, by 1.12 eV, which would lower the zero-phonon line by as much. In our tests in GaN, this method's emission peaks were 0.15 to 0.9 eV too low.", "O₂ is taken as no richer than at 1000 K and 1 bar, and all else is at 0 K. With the Fermi level less than 2.34 eV above the valence-band top, or less than 0.56 eV below the conduction-band bottom, its energy is below zero, so it would form until it had pushed the Fermi level back. The supercell's shape and volume were held, and the strain around this Si reaches its images, so the formation energies may be too high or too low.", "Only the nearest neighbours are listed, so longer bonds may be left out. HSE06 often makes so wide a gap too narrow, by a few tenths of an eV or, in the widest, by over 2 eV, so levels may lie further from one edge or both than is given, and one just inside the true gap may be missed. The edges' error also passes into the formation energies of charged states, and of those with a shallow or localised carrier."]}, "run_times": {"this_property": ["Our DFT code, r²SCAN single point (18 atoms, 60 k-points): 12 s on 4 vCPUs (AMD EPYC).", "Our DFT code, HSE06 single point with band energies (18 atoms, 30 k-points, bands at 1 k-point): 47 s on 16 vCPUs (AMD EPYC).", "Our DFT code, r²SCAN single point with band energies (18 atoms, 120 k-points, bands at 4 k-points): 9 s on 16 vCPUs (AMD EPYC).", "Our DFT code, r²SCAN DFPT Γ-point phonons, permittivity and Born charges with their ground state (18 atoms, 60 k-points, further k-points of its own for the field's response): 32 s on 16 vCPUs (AMD EPYC).", "pydefect, finite-size charge corrections, 10 runs: 3 to 4 s each on 4 vCPUs (AMD EPYC), summing to 32 s.", "Its runs, timed or not, include those on the perfect crystal, and any on an element, but not those behind its hull of competing phases."]}}